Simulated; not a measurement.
{"formula": "Cu5AgAl6", "space_group": "P2/m", "property": "plasma frequency and Fermi velocity", "method": {"name": "r²SCAN", "program": "The DFT code and BoltzTraP2 26.3.1", "known_error": "In our tests on 28 metals, its plasma frequencies missed the measured ones by 13% in the median and were mostly too high, most of all in the magnets Fe and FeSn, at 1.7 and 2.6 times the measured."}, "notes": ["BoltzTraP2 interpolated the bands from 7320 irreducible k-points. The sums over the Fermi surface are at 300 K, without spin–orbit coupling. The plasma frequency is Drude's, unscreened. All electrons are taken to have one mean free path λ, which isn't calculated. Correlations that make electrons heavier are left out."], "caution": "The crystal's structure or ground state is in some doubt; see the notes after the results.", "values": {"plasma_frequency_eV": 5.8, "rms_fermi_velocity_1e5_m_per_s": 8.68, "resistivity_times_mean_free_path_1e-16_ohm_m2": 14.1, "lowest_plasma_frequency_eV": 5.5, "highest_plasma_frequency_eV": 6.29, "resistivity_times_mean_free_path_along_best_axis_1e-16_ohm_m2": 11.6, "resistivity_times_mean_free_path_along_worst_axis_1e-16_ohm_m2": 16.8}, "structure": {"cell": {"a": 4.529, "b": 5.548, "c": 6.664, "beta": 103.26}, "sites": [["Cu", "1a", 0, 0, 0], ["Cu", "2m", 0.2448, 0, 0.6712], ["Cu", "2n", 0.2548, 0.5, 0.6647], ["Ag", "1b", 0, 0.5, 0], ["Al", "2j", 0.5, 0.2417, 0], ["Al", "4o", 0.2441, 0.2459, 0.3442]], "relaxed_in": "r²SCAN", "starting_structure": "a calculated one from the Alexandria database"}, "ground_state": {"method": "r²SCAN", "program": "dft", "energy_above_hull_meV_per_atom": 84, "magnetic_order": "none"}, "notes_on_the_results": {"notes": ["The plasma frequency is 6.29 eV at 9° from [101], 5.59 along b and 5.50 at 13° from [10−1], with a root mean square of 5.80. On their own k-mesh, these sums have 0.23 states per eV and atom at the Fermi level.", "The resistivity times λ is 11.6 × 10⁻¹⁶ Ω m² along [101], 14.8 along b and 16.8 at 23° from [10−1], with a harmonic mean of 14.1.", "The remaining notes are on the crystal's structure and ground state.", "The crystal's relaxation moved far from the starting structure."]}, "run_times": {"this_property": ["r²SCAN single point with band energies, 17 runs (12 atoms, 270 k-points): from 9 s (bands at 135 k-points) to 55 s (bands at 1,045 k-points) on 16 vCPUs (AMD EPYC), summing to 6.0 min.", "BoltzTraP2, band interpolation and Boltzmann transport, 4 runs (12 atoms): from 14 s (6 bands, 923 irreducible k-points) to 41 s (6 bands, 2,619 irreducible k-points) on 4 vCPUs (Intel Xeon), summing to 87 s.", "BoltzTraP2, band interpolation and Boltzmann transport (12 atoms, 6 bands, 7,320 irreducible k-points): 2.4 min on 32 vCPUs (Intel Xeon).", "Together these used 3.0 vCPU-hours."]}}